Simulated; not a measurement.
{"formula": "Co16Ni13", "space_group": "I-43m", "property": "Bader charges", "method": {"name": "r²SCAN, with Bader's analysis of the density", "program": "our DFT code", "known_error": "In our tests on over 100 crystals, our DFT code's and VASP's mean charges of an element differed by 0.01 e in the median, and by about 0.3 e at most, in perchlorates, where our DFT code's match a calculation with all the electrons."}, "notes": ["Sites are numbered by element in the order of the structure's list, and are given only where an element's atoms differ by 0.05 e or more.", "A Bader charge is not an oxidation state: in a salt it's usually smaller, and in an alloy it also counts how the atoms share the space.", "Our own script averages the atoms' charges, and gives any maximum of the density on a bond between two like atoms of a non-metal or metalloid to those atoms.", "Electrons between the atoms, as in an electride, count as an atom's unless the density has a maximum there.", "The remaining notes are on the crystal's structure and ground state.", "r²SCAN puts the magnetic metals Cr, Fe and Co too low in energy beside many of their compounds, so one that has been made can seem unstable, most of all where that element is among its competing phases.", "r²SCAN can give a metal moments that are too large, or that the real one lacks, and can choose the wrong order."], "values": {"mean_charges_e": {"Co": 0.08, "Ni": -0.1}, "charges_of_unlike_sites_e": {"Co1": 0.22, "Co2": 0.04, "Ni1": -0.05, "Ni2": -0.1}, "mean_basin_volumes_Å3": {"Co": 10.6, "Ni": 11.1}}, "structure": {"cell": {"a": 8.563}, "sites": [["Co", "8c", 0.1778, 0.1778, 0.1778], ["Co", "24g", 0.0909, 0.0909, 0.7191], ["Ni", "2a", 0, 0, 0], ["Ni", "24g", 0.1419, 0.1419, 0.4598]], "relaxed_in": "r²SCAN", "starting_structure": "a calculated one from the Open Quantum Materials Database"}, "ground_state": {"method": "r²SCAN", "program": "our DFT code", "energy_above_hull_meV_per_atom": 98, "magnetic_order": "ferromagnetic"}, "run_times": {"this_property": ["Our DFT code, r²SCAN single point with Bader charges (29 atoms, 7×7×7 k-mesh, spin-polarised): 4.5 min on 16 vCPUs (Intel Xeon)."]}}